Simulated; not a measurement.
{"formula": "UB4", "space_group": "P4/mbm", "property": "relaxed structure and ground state", "method": {"name": "PBEsol", "program": "VASP 6.6.1", "in_general": "The crystal is relaxed with density functional theory in VASP, a plane-wave PAW code, using PBEsol, a GGA functional, with spin. DFT starts from a learned potential's guess (PET-MAD or PET-OMat) where that lies near the starting structure, and from the starting structure too where the guess goes far. A few collinear magnetic orders are tried wherever a moment survives, and the relaxation keeps the starting symmetry unless such an order lowers it. All this is at 0 K, for perfectly ordered crystals, without zero-point energy, spin–orbit coupling, a Hubbard U or long-range dispersion forces. VASP gives the energies, forces and stresses, and our own optimiser moves the atoms and the cell, with the stress corrected for the finite cutoff.", "caveats": ["Spin–orbit coupling, which is left out, splits the 5f bands of uranium, and DFT can miss strong correlation in them, so the real states at the Fermi level may be quite different."]}, "notes": ["Uranium has no stable isotope, so this crystal is radioactive."], "structure": {"cell": {"a": 6.974, "c": 3.913}, "sites": [["U", "4g", 0.1904, 0.6904, 0], ["B", "4e", 0, 0, 0.2002], ["B", "4h", 0.4133, 0.9133, 0.5], ["B", "8j", 0.0387, 0.1794, 0.5]], "relaxed_in": "PBEsol", "starting_structure": "a measured one from the Crystallography Open Database", "before_relaxation": {"space_group": "P4/mbm", "cell": {"a": 7.08, "c": 3.978}, "sites": [["U", "4g", 0.19, 0.69, 0], ["B", "4e", 0, 0, 0.213], ["B", "4h", 0.414, 0.914, 0.5], ["B", "8j", 0.042, 0.174, 0.5]]}}, "values": {"volume_Å3_per_atom": 9.51, "density_g_per_cm3": 9.82, "formation_energy_eV_per_atom": -0.498, "band_gap_eV": 0.0, "magnetic_order": "none"}, "measured": ["Measured at an unlisted temperature: a = 7.080 Å and c = 3.978 Å (Blum and Bertaut, Acta Crystallographica, 1954; COD 1008113). The relaxed volume is 4.6% smaller. In the measured cell, the relaxed fractional coordinates put every atom within 0.06 Å of its measured place."], "notes_on_the_results": {"notes": ["Relaxed UB₄: space group P4/mbm, 20 atoms in the primitive cell, 9.51 Å³ per atom, 9.82 g/cm³", "Neighbours: U has 18 B at 2.65 to 2.94 Å and 5 U (4 at 3.58 and 1 at 3.76 Å). B1 has 5 B (1 at 1.57 and 4 at 1.74 Å) and 4 U at 2.65 Å. B2 has 3 B (2 at 1.67 and 1 at 1.71 Å) and 6 U (4 at 2.84 and 2 at 2.94 Å). B3 has 5 B (1 at 1.67, 2 at 1.74 and 2 at 1.81 Å) and 4 U (2 at 2.68 and 2 at 2.72 Å).", "Formation energy: −0.498 eV per atom, from α-U (space group Cmcm) and α-rhombohedral B (space group R-3m).", "Magnetism: no moments survive from a start with parallel spins.", "Band gap (PBEsol): none, so it is a metal. The density of states at the Fermi level, averaged over about 0.1 eV, is 0.68 per eV per atom. Spin–orbit coupling, which is left out, splits the 5f bands of uranium, and DFT can miss strong correlation in them, so the real states at the Fermi level may be quite different."]}, "run_times": {"this_calculation": ["VASP, PBEsol single point, 2 runs (20 atoms): 34 s (24 k-points, spin-polarised, light settings) and 44 s (224 k-points) on 32 vCPUs.", "The learned potential PET-OMat, finite-difference Hessian to precondition DFT's relaxation, 2 runs (20 atoms): 9 to 11 s each on 4 vCPUs (Intel Xeon).", "VASP, PBEsol relaxation, 2 runs (20 atoms, 3 steps): 60 s (108 k-points) and 88 s (224 k-points) on 32 vCPUs (AMD EPYC).", "VASP, PBEsol single point with band energies (20 atoms, 224 k-points, bands at 74 k-points): 58 s on 32 vCPUs (Intel Xeon).", "Together these used 2.5 vCPU-hours."]}}